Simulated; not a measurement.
{"formula": "SrReO4Cl", "space_group": "C2/m", "property": "effective masses", "method": {"name": "r²SCAN without spin–orbit coupling or phonons, as the bare bands' conductivity masses, averaged over each edge's carriers at 300 K", "program": "The DFT code and BoltzTraP2 26.3.1"}, "notes": ["A carrier's mass is the harmonic mean over directions.", "The distance to the next band is the least at one k-point, among the states within 0.1 eV of the edge.", "Spin–orbit coupling on its heavy atoms can change the masses markedly.", "Values are capped at 50 mₑ. A heavier mass is only rough, and the interpolation's noise can make it far too light.", "Coordinates of k are in the reciprocal axes of the conventional cell.", "The remaining notes are on the crystal's structure and ground state.", "The gap in r²SCAN is typically 20 to 30% too narrow, by our tests."], "caution": "Some of these results are doubtful; see the notes after them.", "structure": {"cell": {"a": 10.59, "b": 7.813, "c": 7.271, "beta": 105.71}, "sites": [["Sr", "4i", 0.2109, 0, 0.1275], ["Re", "4i", 0.3653, 0, 0.7402], ["O", "4i", 0.3008, 0, 0.4965], ["O", "4i", 0.466, 0, 0.2077], ["O", "8j", 0.185, 0.3219, 0.156], ["Cl", "4i", 0.0256, 0, 0.7604]], "relaxed_in": "r²SCAN", "starting_structure": "a calculated one, made by putting other elements into a structure from the Materials Project or the Crystallography Open Database and relaxing it with the learned potential PET-OMat"}, "values": {"electron_mass_mₑ": 3.0, "electron_masses_by_direction_mₑ": {"at 19° from the normal to the ab plane": 2.7, "at 19° from a": 3.0, "along b": 3.5}, "electron_density_of_states_mass_mₑ": 2.8, "effective_density_of_conduction_states_at_300_K_per_cm3": 1.2e+20, "conduction_bottom_at": "zone-boundary point k = (0, 0, 0.5)", "distance_to_the_next_conduction_band_eV": 0.09, "hole_mass_mₑ": 2.3, "hole_masses_by_direction_mₑ": {"along c": 0.77, "normal to the bc plane": "over 50", "along b": "over 50"}, "hole_density_of_states_mass_mₑ": 11, "effective_density_of_valence_states_at_300_K_per_cm3": 9.2e+20, "valence_top_at": "zone-boundary point k = (1, 0, 0)", "distance_to_the_next_valence_band_eV": 0.2}, "ground_state": {"method": "r²SCAN", "program": "dft", "energy_above_hull_meV_per_atom": 40, "magnetic_order": "none"}, "notes_on_the_results": {"notes": ["Holes, whose edge lies at the zone-boundary point k = (1, 0, 0): 0.77 mₑ along c, 880 normal to the bc plane and 2700 along b, with a harmonic mean of 2.31. Their density-of-states mass, with all bands and valleys, is 11.0 mₑ. At the edge's own wavevector, the next band lies 0.35 eV lower. Among the states within 0.1 eV of the edge, that vertical distance falls to about 0.20 eV.", "The remaining notes are on the crystal's structure and ground state.", "The crystal lies 40 meV per atom above another structure of this formula, one built by analogy with a form of PbReO₄Cl, in space group Pmn2_1."], "on_the_method": {"known_error": "We have no test on bands as narrow as its electrons', whose masses depend strongly on the functional, and whose real carriers often hop as small polarons, while in our tests the holes' masses of nine semiconductors were 13% off HSE06's."}}, "run_times": {"this_property": ["r²SCAN single point with band energies, 5 runs (14 atoms, 30 k-points): from 8 s (bands at 57 k-points) to 33 s (bands at 268 k-points) on 16 vCPUs (Intel Xeon), summing to 1.9 min.", "r²SCAN single point with band energies (14 atoms, 30 k-points, bands at 1 k-point): 19 s on 4 vCPUs (Intel Xeon).", "BoltzTraP2, band interpolation and Boltzmann transport (14 atoms, 7 bands, 573 irreducible k-points): 6 s on 4 vCPUs (AMD EPYC).", "Together these used 33 vCPU-minutes."]}}